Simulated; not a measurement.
{"series": "β-Hydride elimination from nPr in Zn(nPr)Z, in the gas", "what_changes": "the ligand Z, which stays", "about": "These values are gathered from the members' own records, and the series may have further members that aren't given here. A pair of members is compared in the methods that have both. The methods disagree on it if two put it in opposite orders, each by more than any stated margin, and it's otherwise too close to tell if one is within that margin. Signs are counted likewise. A percentage is null where the mean size is within the margin. Agreement between methods doesn't show that they're right.", "quantities": [{"quantity": "the reaction's enthalpy at 298 K, in kJ/mol", "methods_and_checks": ["Single points, in Gaussian bases, on PBE0-D3(BJ) structures, with shared vibrational and spin–orbit terms. CCSD(T) is in a triple-zeta basis, with MP2's correction to quadruple zeta. A member may never have been made. The check that follows covers only the members that are marked as within it. On 16 measured enthalpies of reductive elimination (of H2, CH4, SiH4 or a halogen, mostly from groups 13 and 14), ωB97M-V is off by a mean of 11 kJ/mol (3.7%), and passes the marks that were set beforehand."], "members": [{"member": "ZnH(nPr) (Z = H)", "ωB97M-V": 91.6, "PBE0-D3(BJ)": 104.8, "r²SCAN-D4": 97.7, "ωB97M(2)": 97.4, "CCSD(T)": 102.4}, {"member": "ZnMe(nPr) (Z = Me)", "ωB97M-V": 89.7, "PBE0-D3(BJ)": 102.7, "r²SCAN-D4": 95.3, "ωB97M(2)": 95.7, "CCSD(T)": 99.1}, {"member": "Zn(nPr)2 (Z = nPr, propyl)", "ωB97M-V": 92.2, "PBE0-D3(BJ)": 104.9, "r²SCAN-D4": 97.5, "ωB97M(2)": 97.8, "CCSD(T)": 100.9}, {"member": "Zn(nPr)Cl (Z = Cl)", "ωB97M-V": 95.4, "PBE0-D3(BJ)": 109.5, "r²SCAN-D4": 101.5, "ωB97M(2)": 101.7, "CCSD(T)": 107.8}], "agreement": {"margin": 4.0, "all methods": {"on_each_member's_sign": {"agree": 4, "disagree": 0}, "on_each_pair's_order": {"agree": 1, "disagree": 0, "too_close_to_tell": 5}}, "PBE0-D3(BJ) against ωB97M-V": {"on_each_member's_sign": {"agree": 4, "disagree": 0}, "on_each_pair's_order": {"agree": 1, "disagree": 0, "too_close_to_tell": 5}, "mean_difference": 13.2, "mean_absolute_difference_as_percent_of_the_mean_size": 14.4, "mean_absolute_difference_in_changes_between_members_as_percent_of_their_mean_size": null}, "r²SCAN-D4 against ωB97M-V": {"on_each_member's_sign": {"agree": 4, "disagree": 0}, "on_each_pair's_order": {"agree": 1, "disagree": 0, "too_close_to_tell": 5}, "mean_difference": 5.77, "mean_absolute_difference_as_percent_of_the_mean_size": 6.3, "mean_absolute_difference_in_changes_between_members_as_percent_of_their_mean_size": null}, "ωB97M(2) against ωB97M-V": {"on_each_member's_sign": {"agree": 4, "disagree": 0}, "on_each_pair's_order": {"agree": 1, "disagree": 0, "too_close_to_tell": 5}, "mean_difference": 5.93, "mean_absolute_difference_as_percent_of_the_mean_size": 6.4, "mean_absolute_difference_in_changes_between_members_as_percent_of_their_mean_size": null}, "CCSD(T) against ωB97M-V": {"on_each_member's_sign": {"agree": 4, "disagree": 0}, "on_each_pair's_order": {"agree": 1, "disagree": 0, "too_close_to_tell": 5}, "mean_difference": 10.3, "mean_absolute_difference_as_percent_of_the_mean_size": 11.2, "mean_absolute_difference_in_changes_between_members_as_percent_of_their_mean_size": null}}}, {"quantity": "the saddle point's enthalpy over the separate reactants at 298 K, in kJ/mol", "methods_and_checks": ["Single points, in Gaussian bases, on PBE0-D3(BJ) structures, with shared vibrational and spin–orbit terms. CCSD(T) is in a triple-zeta basis, with MP2's correction to quadruple zeta. A member may never have been made. The check that follows covers only the members that are marked as within it. A check on 9 measured activation energies (of β-hydride elimination from alkyls of B, Al and Ga, and of the decay of SiH4, Si2H6 and GeH4) missed its marks, as only 5 gave a saddle in PBE0. With ωB97M-V added for such saddles, 9 of the same cases give one, and ωB97M-V is off by a mean of 10 kJ/mol (6.3%), and most on Si2H6, whose saddle lies under its products. Its changes between like molecules are 83% off, and too few are clear for a verdict."], "members": [{"member": "ZnH(nPr) (Z = H)", "ωB97M-V": 175.1, "PBE0-D3(BJ)": 171.2, "r²SCAN-D4": 156.2, "ωB97M(2)": 176.4, "CCSD(T)": 173.3}, {"member": "ZnMe(nPr) (Z = Me)", "ωB97M-V": 183.5, "PBE0-D3(BJ)": 179.3, "r²SCAN-D4": 165.6, "ωB97M(2)": 185.0, "CCSD(T)": 182.4}, {"member": "Zn(nPr)2 (Z = nPr, propyl)", "ωB97M-V": 178.9, "PBE0-D3(BJ)": 174.5, "r²SCAN-D4": 159.9, "ωB97M(2)": 180.2, "CCSD(T)": 177.8}, {"member": "Zn(nPr)Cl (Z = Cl)", "ωB97M-V": 204.7, "PBE0-D3(BJ)": 202.2, "r²SCAN-D4": 191.3, "ωB97M(2)": 207.0, "CCSD(T)": 204.0}], "agreement": {"margin": 4.0, "all methods": {"on_each_member's_sign": {"agree": 4, "disagree": 0}, "on_each_pair's_order": {"agree": 5, "disagree": 0, "too_close_to_tell": 1}}, "PBE0-D3(BJ) against ωB97M-V": {"on_each_member's_sign": {"agree": 4, "disagree": 0}, "on_each_pair's_order": {"agree": 5, "disagree": 0, "too_close_to_tell": 1}, "mean_difference": -3.75, "mean_absolute_difference_as_percent_of_the_mean_size": 2.0, "mean_absolute_difference_in_changes_between_members_as_percent_of_their_mean_size": 6.4}, "r²SCAN-D4 against ωB97M-V": {"on_each_member's_sign": {"agree": 4, "disagree": 0}, "on_each_pair's_order": {"agree": 5, "disagree": 0, "too_close_to_tell": 1}, "mean_difference": -17.3, "mean_absolute_difference_as_percent_of_the_mean_size": 9.3, "mean_absolute_difference_in_changes_between_members_as_percent_of_their_mean_size": 19.1}, "ωB97M(2) against ωB97M-V": {"on_each_member's_sign": {"agree": 4, "disagree": 0}, "on_each_pair's_order": {"agree": 5, "disagree": 0, "too_close_to_tell": 1}, "mean_difference": 1.6, "mean_absolute_difference_as_percent_of_the_mean_size": 0.9, "mean_absolute_difference_in_changes_between_members_as_percent_of_their_mean_size": 3.4}, "CCSD(T) against ωB97M-V": {"on_each_member's_sign": {"agree": 4, "disagree": 0}, "on_each_pair's_order": {"agree": 5, "disagree": 0, "too_close_to_tell": 1}, "mean_difference": -1.17, "mean_absolute_difference_as_percent_of_the_mean_size": 0.6, "mean_absolute_difference_in_changes_between_members_as_percent_of_their_mean_size": 3.5}}}]}